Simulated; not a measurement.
{"formula": "ZrPd5Pt2", "space_group": "Pbam", "property": "plasma frequency and Fermi velocity", "method": {"name": "r²SCAN", "program": "The DFT code and BoltzTraP2 26.3.1", "known_error": "In our tests on 28 metals, its plasma frequencies missed the measured ones by 13% in the median and were mostly too high, most of all in the magnets Fe and FeSn, at 1.7 and 2.6 times the measured."}, "notes": ["BoltzTraP2 interpolated the bands from 13860 irreducible k-points. The sums over the Fermi surface are at 300 K, without spin–orbit coupling. The plasma frequency is Drude's, unscreened. All electrons are taken to have one mean free path λ, which isn't calculated. Correlations that make electrons heavier are left out."], "structure": {"cell": {"a": 5.596, "b": 11.208, "c": 3.976}, "sites": [["Zr", "2a", 0, 0, 0], ["Pd", "2c", 0, 0.5, 0], ["Pd", "4g", 0.0041, 0.247, 0], ["Pd", "4h", 0.2502, 0.8738, 0.5], ["Pt", "4h", 0.2479, 0.6231, 0.5]], "relaxed_in": "r²SCAN", "starting_structure": "a calculated one from the Alexandria database"}, "values": {"plasma_frequency_eV": 3.51, "rms_fermi_velocity_1e5_m_per_s": 3.17, "resistivity_times_mean_free_path_1e-16_ohm_m2": 14.9, "lowest_plasma_frequency_eV": 2.94, "highest_plasma_frequency_eV": 4.15, "resistivity_times_mean_free_path_along_best_axis_1e-16_ohm_m2": 11.7, "resistivity_times_mean_free_path_along_worst_axis_1e-16_ohm_m2": 17.9}, "ground_state": {"method": "r²SCAN", "program": "dft", "energy_above_hull_meV_per_atom": 17, "magnetic_order": "none"}, "notes_on_the_results": {"notes": ["The plasma frequency is 4.15 eV along a, 3.31 along b and 2.94 along c, with a root mean square of 3.51. On their own k-mesh, these sums have 0.73 states per eV and atom at the Fermi level.", "The resistivity times λ is 11.7 × 10⁻¹⁶ Ω m² along a, 16.6 along b and 17.9 along c, with a harmonic mean of 14.9."]}, "run_times": {"this_property": ["r²SCAN single point with band energies, 53 runs (16 atoms, 180 k-points): from 18 s (bands at 554 k-points) to 1.7 min (bands at 555 k-points) on 16 vCPUs, summing to 35 min.", "BoltzTraP2, band interpolation and Boltzmann transport, 5 runs (16 atoms, 15 bands): from 4 s (64 irreducible k-points) to 55 s (2,550 irreducible k-points) on 4 vCPUs (Intel Xeon), summing to 81 s.", "BoltzTraP2, band interpolation and Boltzmann transport, 2 runs (16 atoms, 15 bands): 2.4 min (6,800 irreducible k-points) and 12 min (13,860 irreducible k-points) on 32 vCPUs.", "Together these used 17 vCPU-hours."]}}